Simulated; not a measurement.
{"formula": "LiTi2O4", "space_group": "P2/m", "property": "the phonon spectrum, its stability, and the vibrational entropy and zero-point energy", "method": {"name": "harmonic phonons, starting from the crystal as relaxed in r²SCAN+U (U = 1.4 eV on Ti)", "program": "dft", "settings": {"functional": "r2SCAN+U"}, "run_in": "r²SCAN+U", "by_quantity": ["highest phonon at Γ without LO–TO splitting: r²SCAN+U, harmonic"], "in_general": "Force constants come from frozen waves, after relaxing the crystal again if the functional is another, and the LO–TO splitting from Born charges. Anharmonicity is left out, so a structure that heat keeps stable can have imaginary modes. Soft modes depend strongly on the cell, and therefore on the functional. Nine in ten simple crystals' entropies lie within 6% of measured ones (76 tests; CRC Handbook; Robie and Hemingway, 1995). The DFT code gives the forces and Born charges. Our own scripts find the force constants and frequencies at the calculated wavevectors. phonopy interpolates between them, and the scripts sum over its modes."}, "notes": ["Dispersion: every mode's frequency in cm⁻¹ along three lines from Γ, in the reciprocal axes of the conventional cell, up to the wave that doubles the primitive cell. A point with * is interpolated."], "caution": "Some of these results are doubtful; see the notes after them.", "structure": {"cell": {"a": 5.995, "b": 5.914, "c": 8.471, "beta": 90.29}, "sites": [["Li", "2m", 0.2491, 0, 0.6239], ["Li", "2n", 0.2497, 0.5, 0.8722], ["Ti", "1a", 0, 0, 0], ["Ti", "1d", 0.5, 0, 0], ["Ti", "1f", 0, 0.5, 0.5], ["Ti", "1h", 0.5, 0.5, 0.5], ["Ti", "4o", 0.2513, 0.2472, 0.2508], ["O", "2m", 0.0273, 0, 0.2404], ["O", "2m", 0.4812, 0, 0.2323], ["O", "2n", 0.0264, 0.5, 0.2649], ["O", "2n", 0.4801, 0.5, 0.2679], ["O", "4o", 0.2554, 0.2252, 0.0148], ["O", "4o", 0.2594, 0.2702, 0.4825]], "relaxed_in": "r²SCAN+U (U = 1.4 eV on Ti)", "starting_structure": "a measured one from the Crystallography Open Database"}, "values": {"has_no_imaginary_phonon_by_r²SCAN+U": false, "lowest_optical_phonon_at_Γ_(negative_if_imaginary)_by_r²SCAN+U_in_cm⁻¹": -564, "highest_phonon_at_Γ_without_the_LO_shift_by_r²SCAN+U_in_cm⁻¹": 637, "lowest_phonon_among_the_waves_that_double_the_cell_(negative_if_imaginary)_by_r²SCAN+U_in_cm⁻¹": -584, "most_imaginary_phonon_(negative_or_0_if_there_is_none)_by_r²SCAN+U_in_cm⁻¹": -584, "top_of_the_phonon_spectrum_by_r²SCAN+U_in_cm⁻¹": 657, "mean_phonon_frequency_by_r²SCAN+U_in_cm⁻¹": null, "ratio_of_the_lowest_phonon_gap's_upper_edge_to_its_lower_(1_if_there_is_no_gap)_by_r²SCAN+U": null, "zero-point_energy_by_r²SCAN+U_in_meV_per_atom": null, "vibrational_entropy_at_298_K_by_r²SCAN+U_in_J/(K·mol_of_atoms)": null, "harmonic_heat_capacity_at_298_K_by_r²SCAN+U_in_J/(K·mol_of_atoms)": null}, "notes_on_the_results": {"notes": ["Harmonic phonons with r²SCAN+U, by frozen waves at 8 distinct wavevectors, interpolated by phonopy from a superlattice that is at least 11 Å across. The k-mesh here reaches 41 Å, and not a metal's usual 48 or more, to fit in a usual run's memory and time. The electrons are smeared by 0.15 eV, which weakens any anomaly that comes from the Fermi surface. The imaginary modes weren't calculated again with more k-points, although too few can make one where the bands are steep.", "Stability: there are imaginary modes at 7 of the 8 wavevectors that were calculated. The lowest mode is 584i cm⁻¹ at q = (0, 0, 1/2). It has 95% of its kinetic energy on O, and moves the atoms mostly along b. O moves furthest. So the crystal would distort at 0 K, unless zero-point motion prevents it. Heat can make such a structure stable, which harmonic phonons can't show. Here q is in the reciprocal axes of the conventional cell.", "At Γ the optical modes are at 564i, 521i, 139i, 14, 104, 107, 109, 115, 124, 131, 177, 183, 184, 186, 190, 229, 242, 267, 274, 291, 293, 300, 323, 327, 328, 338, 340, 351, 351, 354, 356, 358, 358, 363, 363, 364, 367, 370, 376, 380, 384, 388, 392, 399, 400, 406, 408, 410, 411, 414, 420, 423, 423, 426, 429, 431, 439, 454, 461, 465, 480, 482, 487, 500, 501, 508, 508, 517, 534, 547, 549, 552, 566, 567, 570, 580, 583, 586, 587, 596 and 637 cm⁻¹. The whole spectrum's top is 657 cm⁻¹.", "On the zone's boundary, where a wave doubles the cell, the lowest mode at each point is 584i cm⁻¹ at q = (0, 0, 1/2), 565i cm⁻¹ at q = (1/2, 0, 0), 561i cm⁻¹ at q = (1/2, 0, 1/2), 287i cm⁻¹ at q = (1/2, 1/2, 1/2), 277i cm⁻¹ at q = (1/2, 1/2, 0), 53i cm⁻¹ at q = (0, 1/2, 0) and 39 cm⁻¹ at q = (0, 1/2, 1/2).", "The following don't count as values, since they need every mode to be real. With every imaginary mode, which is 3.1% of all, taken as a real one of the same size, the sums over the zone give a mean frequency of 371 cm⁻¹, a zero-point energy of 69.0 meV per atom, and at 298 K an entropy of 16.5 and a heat capacity of 18.9 J/(K·mol of atoms).", "Along (ζ, 0, 0), ζ = 0: 564i, 521i, 139i, 0 (×3), 14, 104, 107, 109, 115, 124, 131, 178, 183, 184, 186, 190, 229, 242, 267, 274, 291, 293, 300, 323, 327, 328, 338, 340, 351, 351, 354, 356, 358, 358, 363 (×2), 364, 367, 370, 376, 380, 384, 388, 392, 399, 400, 406, 408, 410, 411, 414, 420, 423, 423, 426, 429, 431, 439, 454, 461, 465, 480, 482, 487, 500, 501, 508, 508, 517, 534, 547, 549, 552, 566, 567, 570, 580, 583, 586, 587, 596, 637; ζ = 1/4*: 566i, 501i, 187i, 2i, 54, 74, 98, 98, 107, 107, 127, 134, 148, 168, 172, 173, 194, 205, 230, 233, 242, 266, 290, 301, 311, 322, 326, 331, 331, 343, 343, 345, 351, 353, 356, 358, 359, 365, 370, 375, 375, 378, 382, 382, 386, 389, 393, 399, 402, 407, 407, 414, 419, 423, 426, 428, 435, 436, 441, 445, 452, 465, 466, 469, 477, 491, 498, 500, 508, 513, 514, 518, 530, 539, 540, 554, 563, 577, 580, 584, 587, 604, 624, 641; ζ = 7/24*: 566i, 497i, 201i, 6, 62, 85, 96, 97, 109, 116, 129, 139, 157, 166, 167, 170, 195, 208, 226, 232, 239, 267, 290, 305, 315, 321, 325, 328, 331, 341, 343, 344, 351, 353, 356, 357, 358, 365, 369, 375, 375, 379, 381, 384, 388, 389, 393, 398, 402, 407, 407, 413, 420, 422, 427, 430, 436, 436, 447, 448, 452, 462, 467, 470, 478, 491, 497, 501, 507, 510, 515, 517, 529, 537, 539, 550, 563, 578, 580, 584, 588, 606, 629, 642; ζ = 1/2: 565i, 484i, 238i, 30, 67, 85, 94, 118, 134, 144, 145, 146, 147, 154, 160, 177, 200, 213, 218, 226, 228, 276, 287, 313, 315, 319, 327, 329, 333, 333, 343, 346, 346, 347, 349, 353, 361, 364, 369, 370, 372, 377, 386, 387, 388, 391, 394, 402, 405, 407, 412, 414, 414, 422, 427, 428, 433, 437, 451, 452, 455, 467, 467, 476, 477, 494, 499, 503, 505, 508, 511, 521, 526, 529, 530, 532, 561, 580, 583, 584, 589, 611, 638, 649.", "Along (0, ζ, 0), ζ = 0: as above; ζ = 1/4*: 392i, 356i, 99i, 56, 67, 97, 103, 109, 119, 127, 138, 152, 164, 173, 176, 187, 202, 204, 230, 239, 266, 276, 290, 297, 302, 307, 331, 332, 338, 342, 343, 349, 350, 356, 357, 363, 364, 365, 369, 370, 375, 378, 379, 380, 387, 392, 394, 395, 400, 405, 412, 416, 420, 427, 429, 431, 432, 442, 446, 454, 462, 464, 479, 484, 485, 489, 499, 505, 507, 512, 515, 524, 545, 550, 556, 559, 561, 569, 571, 586, 587, 594, 605, 637; ζ = 1/2: 53i, 90, 96, 98, 118, 132, 136, 142, 144, 145, 160, 174, 193, 199, 204, 210, 223, 224, 235, 275, 282, 284, 286, 292, 312, 320, 326, 327, 337, 339, 346, 354, 354, 357, 360, 361, 363, 370, 370, 370, 378, 378, 381, 384, 386, 390, 394, 398, 398, 412, 414, 419, 426, 432, 434, 435, 443, 444, 450, 451, 457, 457, 472, 478, 481, 482, 496, 504, 514, 519, 524, 529, 539, 540, 546, 547, 556, 558, 576, 582, 583, 594, 627, 632.", "Along (0, 0, ζ), ζ = 0: as above; ζ = 1/4*: 575i, 516i, 95i, 42, 48, 51, 76, 101, 104, 107, 119, 122, 132, 166, 170, 180, 185, 207, 220, 239, 263, 280, 287, 297, 297, 322, 327, 333, 336, 340, 347, 349, 351, 352, 354, 360, 361, 364, 367, 369, 380, 381, 383, 384, 387, 399, 402, 403, 406, 410, 410, 413, 417, 418, 421, 422, 429, 432, 439, 443, 452, 455, 471, 474, 480, 486, 487, 505, 508, 513, 523, 539, 543, 546, 549, 556, 562, 568, 574, 581, 585, 594, 613, 636; ζ = 1/2: 584i, 512i, 35, 62, 83, 85, 88, 89, 103, 106, 133, 142, 143, 150, 151, 154, 186, 214, 229, 236, 249, 276, 285, 301, 308, 317, 330, 334, 337, 337, 342, 342, 348, 350, 354, 361, 363, 365, 368, 370, 373, 384, 384, 392, 396, 397, 403, 406, 407, 408, 411, 412, 418, 420, 421, 430, 432, 439, 444, 451, 456, 459, 462, 467, 476, 476, 488, 508, 515, 515, 524, 529, 542, 544, 546, 556, 558, 571, 575, 576, 589, 590, 627, 632."], "on_the_method": {"caveats": ["The imaginary modes weren't calculated again with more k-points, although too few can make one where the bands are steep.", "Stability: there are imaginary modes at 7 of the 8 wavevectors that were calculated.", "The following don't count as values, since they need every mode to be real. With every imaginary mode, which is 3.1% of all, taken as a real one of the same size, the sums over the zone give a mean frequency of 371 cm⁻¹, a zero-point energy of 69.0 meV per atom, and at 298 K an entropy of 16.5 and a heat capacity of 18.9 J/(K·mol of atoms).", "Its ground state is ferrimagnetic by opposed spins, unequal in size or number, on sites that are all alike in the starting structure."]}}, "run_times": {"this_calculation": ["r²SCAN+U single point, 224 runs (spin-polarised): from 49 s (28 atoms, 192 k-points) to 27 min (56 atoms, 96 k-points) on 16 vCPUs, summing to 27 h.", "phonopy, phonon spectrum and thermal properties from given force constants (28 atoms): 4 s on 4 vCPUs (Intel Xeon).", "phonopy, phonon dispersion from given force constants (28 atoms): 1 s on 4 vCPUs (Intel Xeon).", "Together these used 426 vCPU-hours."]}}